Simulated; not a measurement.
{"formula": "RbNp2F7", "space_group": "Cmmm", "property": "refractive index and optical absorption", "method": {"name": "r²SCAN by independent particles, moved to HSE06's gap, without excitons, local fields, phonons or spin–orbit coupling", "program": "dft", "known_error": "We have no test on magnets, and in our tests on 54 other crystals with direct gaps over 1.2 eV, it missed the refractive index measured below the gap by 3% on average."}, "notes": ["In a magnet one shift for all transitions is crude, and those within an ion's own shell, which colour many such crystals, are missing. Its magnetic order, with its orbitals, has less symmetry than the given structure, and so adds to any difference between polarisations. Domains, or warmth, would average that part out. With Np, spin–orbit coupling could lower the edge by anything from almost nothing to about 1.2 eV, and no value from this spectrum is corrected for that. If p, d or f levels of Np form a band edge, spin–orbit coupling mixes them, which can brighten a weak or forbidden transition, though not one that parity forbids, and can shrink the spread between polarisations. r²SCAN misplaces the f levels of Np, so the transitions from or to them are unreliable.", "Spin–orbit coupling, which is left out, splits a partly filled f shell, and may change the gap and this spectrum markedly.", "The onsets share the error of HSE06's gap. We have no test on such magnets, and in our tests on four magnetic dioxides of actinides HSE06 missed the measured gap by 0.3 eV on average.", "The remaining notes are on the crystal's structure and ground state.", "A partly filled 5f shell has several states in r²SCAN, and a calculation can end in one that is up to 0.1 eV per atom above the lowest, with another gap and another ranking of the magnetic orders.", "The ground state's moments on neptunium are the spins alone, without the orbital moments that spin–orbit coupling brings. The real moments on neptunium, and their order, may be quite different, or they may vanish.", "r²SCAN puts the filled 5f levels of neptunium too high and the empty ones too low, so the real gap may be much wider than r²SCAN's, as it was by 1.5 to 2 eV in our tests of three dioxides.", "With spin–orbit coupling a gap in r²SCAN is usually too narrow, so it needn't be nearer the real one than the gap without.", "r²SCAN can choose the wrong magnetic order, or give one to a crystal that really has none."], "caution": "Some of these results are doubtful; see the notes after them.", "values": {"refractive_index_at_long_wavelengths": 1.53, "electronic_permittivity": 2.34, "refractive_index_at_589_nm": 1.55, "refractive_index_at_589_nm_by_polarisation": {"along a": 1.56, "along b": 1.54, "along c": 1.56}, "birefringence_at_long_wavelengths": 0.015, "birefringence_at_589_nm": 0.026, "abbe_number": 27, "onset_of_direct_absorption_at_1_per_μm_eV": 3.25, "onset_above_band_gap_eV": 0.49, "onset_of_direct_absorption_at_10_per_μm_eV": 5.03, "direct_absorption_at_589_nm_per_μm": 0, "efficiency_of_an_ideal_solar_cell_0.5_μm_thick_by_direct_absorption_percent": 2.3}, "structure": {"cell": {"a": 7.396, "b": 11.953, "c": 4.557}, "sites": [["Rb", "2a", 0, 0, 0], ["Np", "4j", 0, 0.3065, 0.5], ["F", "2c", 0.5, 0, 0.5], ["F", "4i", 0, 0.2689, 0], ["F", "8q", 0.1902, 0.1431, 0.5]], "relaxed_in": "r²SCAN", "starting_structure": "a calculated one from the Alexandria database"}, "ground_state": {"method": "r²SCAN", "program": "dft", "energy_above_hull_meV_per_atom": 128, "magnetic_order": "antiferromagnetic"}, "notes_on_the_results": {"notes": ["Every transition is moved up by 1.29 eV, which makes the least direct gap 2.79 eV, as in HSE06. The band gap in HSE06 is 2.77 eV, and without phonons nothing is absorbed between the two.", "The transition across r²SCAN's least direct gap, at Γ, is weak: its Kane energy 2|p|²/m is 0.02 eV, as a mean over polarisations (0.00 along a, 0.00 along b and 0.05 along c). No transition at that point up to 3.0 eV higher has a mean Kane energy of 1 eV.", "Direct absorption that is under 1 per μm, but can still matter in a thick piece, begins at the least direct gap of 2.79 eV.", "Some polarisation reaches 1 per μm at 3.23 eV, and at 3.47 eV all of them do, a spread of 0.24 eV. By axis, it is first reached at 3.34 eV along a, 3.26 eV along b and 3.23 eV along c. In between, the strongest absorption falls back to 1.7 per μm, at 3.30 eV.", "Up to 10 eV, the mean ε₂, smoothed by 0.1 eV, has 5 peaks, of which the lowest in energy and the most prominent are 0.38 at 3.5 eV, 1.1 at 5.3 eV, 0.39 at 7.0 eV and 0.69 at 9.0 eV.", "Sunlight (AM1.5G) offers 3.4 mA/cm² above the band gap of 2.77 eV, of which a film 500 nm thick on a mirror, with no reflection at its front, absorbs 1.0. With only the radiative loss of a perfect absorber with that gap, a film's efficiency would be 2.3%.", "The order of its spins splits polarisations that the given structure makes alike, so the spread of the onsets is unsure, and the birefringence may owe something to that order.", "The remaining notes are on the crystal's structure and ground state.", "A distortion to a lower symmetry strains the crystal by up to 0.7% and shifts atoms by up to 0.08 Å, which is averaged out in the structure that is given."]}, "run_times": {"this_property": ["HSE06 single point with band energies, 2 runs (10 atoms, 45 k-points, bands at 9 k-points, spin-polarised): 4.0 to 6.0 min each on 16 vCPUs.", "PBEsol+U single point, 2 runs (10 atoms, 18 k-points, spin-polarised): 7 to 19 s each on 4 vCPUs (AMD EPYC).", "PBEsol+U search for the lowest filling of the orbitals (10 atoms, 18 k-points, spin-polarised, light settings): 21 s on 4 vCPUs (AMD EPYC).", "r²SCAN single point with independent-particle optics, 2 runs (10 atoms, 200 k-points, spin-polarised): 5.2 min (1 k-point for the optics, 41 empty bands) and 5.9 min (64 empty bands, k·p interpolation between the k-points) on 16 vCPUs (Intel Xeon).", "Together these used 5.7 vCPU-hours."]}}